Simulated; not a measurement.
{"formula": "PdPt3S8", "space_group": "R-3m", "property": "band gap under pressure", "method": {"name": "r²SCAN+rVV10, from cells of slightly less and more volume with the shape and atoms relaxed, at 0 K", "program": "dft", "known_error": "In our tests of r²SCAN on nine mostly stiff crystals without moments, the gap's dE/d ln V was on average 1.0 eV from the measured one and its dE/dP 7 meV per GPa, though a soft crystal's error per GPa can be many times that."}, "notes": ["Its molecules, chains or layers are only weakly bound to one another, so the modulus, and any slope per GPa, is rough.", "The slopes leave out spin–orbit coupling, which can change them."], "caution": "The crystal's structure or ground state is in some doubt; see the notes after the results.", "structure": {"cell": {"a": 7.046, "c": 16.555}, "sites": [["Pd", "3a", 0, 0, 0], ["Pt", "9e", 0.5, 0, 0], ["S", "6c", 0, 0, 0.2581], ["S", "18h", 0.1662, 0.8338, 0.5913]], "relaxed_in": "r²SCAN+rVV10", "starting_structure": "a calculated one from the Alexandria database"}, "values": {"gap_slope_with_pressure_meV_per_GPa": null, "gap_slope_with_log_volume_eV": null, "least_direct_gap_slope_with_log_volume_eV": 3.88, "hydrostatic_bulk_modulus_GPa": 33.0}, "ground_state": {"method": "r²SCAN+rVV10", "program": "dft", "energy_above_hull_meV_per_atom": 34, "band_gap_eV": 0.57, "band_gap_with_spin_orbit_eV": 0.55, "magnetic_order": "none"}, "notes_on_the_results": {"notes": ["With 2% less and more volume (steps of 0.02 in ln V), and the shape and atoms relaxed, the pressure changes by +0.74 and −0.58 GPa, which is a bulk modulus of 33.0 GPa. Each 1% of volume changes a by 0.09% and c by 0.83%.", "The r²SCAN+rVV10 gap changes by −97 meV when squeezed and by +82 meV when stretched. Those make no single slope, as the top of the valence bands moves to another k-point when squeezed. The squeezed side alone gives a dE/d ln V of 4.83 eV and the stretched side 4.08, and neither counts as a result.", "The least direct gap changes by −80 meV when squeezed and by +75 meV when stretched, so its dE/d ln V is 3.88 eV and its dE/dP is −117.5 meV per GPa.", "The remaining notes are on the crystal's structure and ground state.", "The crystal's relaxation began in space group C2/m with 12 atoms in the primitive cell, and ended within 0.03 Å of the higher symmetry of space group R-3m.", "At its size, the gap in r²SCAN+rVV10 is typically 20 to 40% too narrow, by our tests, and can be under half the real one."]}, "run_times": {"this_property": ["r²SCAN+rVV10 relaxation in a fixed cell, 9 runs (12 atoms, 168 k-points): from 7 s (1 step) to 18 s (4 steps) on 16 vCPUs (AMD EPYC), summing to 1.7 min.", "r²SCAN+rVV10 single point with band energies, 3 runs (12 atoms, 105 k-points): from 6 s (bands at 53 k-points) to 10 s (bands at 61 k-points) on 16 vCPUs (AMD EPYC), summing to 24 s.", "Together these used 33 vCPU-minutes."]}}